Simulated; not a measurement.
{"formula": "Ba3CaTiWO9", "space_group": "P6_3mc", "property": "dielectric response", "method": {"name": "r²SCAN perturbation theory, at 0 K", "program": "dft"}, "notes": ["The indices and the reflectance, at normal incidence, hold well below the gap and above the vibrations, and the polarisability is by Clausius and Mossotti's relation. A single permittivity is a mean over directions, and the single index and the reflectance follow from the mean electronic permittivity. The principal indices are listed lowest first, and the birefringence is their spread.", "Tensors have x along a and y in the plane of a and b, and a Born tensor is that of the atom at its site's listed position, with a row for each direction of the field. An element's sites are numbered in the structure's order.", "The listed frequencies are harmonic, at Γ and transverse, with each degenerate set given once, and a negative one is imaginary. Stability away from Γ wasn't calculated.", "The values leave out spin–orbit coupling.", "The remaining notes are on the crystal's structure and ground state.", "In a wide-gap oxide of Ti, V, Nb, Ta, Mo or W, the gap in r²SCAN is typically 0 to 15% below the measured edge of absorption, by our tests."], "values": {"static_permittivity": null, "electronic_permittivity": 4.05, "ionic_permittivity": null, "refractive_index": 2.01, "principal_refractive_indices": [1.997, 2.02, 2.02], "birefringence": 0.024, "reflectance_below_the_gap": 0.113, "electronic_polarisability_Å3_per_formula_unit": 27.0, "static_permittivity_tensor": null, "electronic_permittivity_tensor": [[4.08, 0, 0], [0, 4.08, 0], [0, 0, 3.99]], "born_charges_e": [{"site": "Ba1", "mean": 2.7, "tensor": [[3.03, 0, 0], [0, 3.03, 0], [0, 0, 2.03]]}, {"site": "Ba2", "mean": 2.89, "tensor": [[2.95, 0, 0], [0, 2.95, 0], [0, 0, 2.79]]}, {"site": "Ba3", "mean": 2.79, "tensor": [[2.87, 0, 0], [0, 2.87, 0], [0, 0, 2.62]]}, {"site": "Ca", "mean": 3.16, "tensor": [[3.04, 0, 0], [0, 3.04, 0], [0, 0, 3.39]]}, {"site": "Ti", "mean": 3.92, "tensor": [[3.92, 0, 0], [0, 3.92, 0], [0, 0, 3.91]]}, {"site": "W", "mean": 6.33, "tensor": [[6.21, 0, 0], [0, 6.21, 0], [0, 0, 6.56]]}, {"site": "O1", "mean": -2.41, "tensor": [[-2.93, 0.72, 0.7], [0.72, -2.1, -0.4], [0.74, -0.43, -2.2]]}, {"site": "O2", "mean": -2.43, "tensor": [[-2.9, 0.71, -0.92], [0.71, -2.08, 0.53], [-1.08, 0.62, -2.33]]}, {"site": "O3", "mean": -2.42, "tensor": [[-2.68, 0.59, -0.44], [0.59, -2.0, 0.25], [-0.34, 0.2, -2.57]]}], "infrared_active_frequencies_cm-1": [-65, 63, 73, 77, 93, 95, 102, 151, 173, 249, 268, 283, 284, 315, 342, 352, 413, 430, 476, 508, 609, 661, 677, 791, 854], "permittivity_that_each_adds": null, "other_optical_frequencies_cm-1": [-75, 29, 39, 48, 50, 69, 71, 89, 91, 99, 101, 113, 124, 127, 177, 191, 195, 217, 262, 297, 306, 347, 351, 390, 416, 430, 508, 516, 661, 670, 677, 827, 853], "highest_polar_longitudinal_frequency_cm-1": 856}, "structure": {"cell": {"a": 5.927, "c": 14.751}, "sites": [["Ba", "2a", 0, 0, 0], ["Ba", "2b", "1/3", "2/3", 0.1365], ["Ba", "2b", "1/3", "2/3", 0.8444], ["Ca", "2a", 0, 0, 0.2436], ["Ti", "2b", "1/3", "2/3", 0.5977], ["W", "2b", "1/3", "2/3", 0.4038], ["O", "6c", 0.1749, 0.8251, 0.6527], ["O", "6c", 0.1781, 0.8219, 0.3379], ["O", "6c", 0.4817, 0.5183, 0.4902]], "relaxed_in": "r²SCAN", "starting_structure": "a calculated one from the Materials Project"}, "ground_state": {"method": "r²SCAN", "program": "dft", "energy_above_hull_meV_per_atom": 20, "magnetic_order": "none"}, "notes_on_the_results": {"notes": ["The static permittivity is too unsure to count as a result. A vibration at Γ is imaginary, at 75i cm⁻¹, so in r²SCAN the crystal would distort, unless zero-point motion or heat holds it. The ions' response holds only at a minimum. Moving the atoms along the vibration at 75i cm⁻¹ would lower the space group to P6_3. From the electrons and the real vibrations alone, the static permittivity would be 30.1 in the plane of a and b and 28.6 along c, with a mean of 29.6. That leaves out a polar vibration that came out imaginary or at zero, so a real crystal's value may be far higher for a field along that vibration's dipole.", "The lowest optical vibration's kinetic energy is 100% O, and the highest one's 96% O.", "By site, the lowest vibration's kinetic energy is 50% O1, 30% O2 and 20% O3."], "on_the_method": {"known_error": "In our tests against measurements, in r²SCAN, electronic permittivities under 5, in transition metals' compounds, were typically 10% off (4 crystals)."}}, "run_times": {"this_property": ["r²SCAN DFPT Γ-point phonons, permittivity and Born charges with their ground state (30 atoms, 32 k-points, further k-points of its own for the field's response): 2.1 min on 16 vCPUs (AMD EPYC)."]}}